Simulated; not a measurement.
{"formula": "MgCd4Te5", "space_group": "I-4m2", "property": "point defect", "of": {"defect": "Mg vacancy"}, "method": {"name": "r²SCAN+rVV10 supercell at one k-point, searched from several starting structures in PBEsol, corrected for its size, and set against HSE06's band edges", "program": "VASP 6.6.1, with our DFT code for the band edges and the permittivity, and pydefect 0.10.1 for the correction", "known_error": "This sort of defect wasn't checked systematically, but donors' levels deeper than 0.1 eV were 0.4 eV from measured ones on average, and anion vacancies' 0.6 eV, and localised holes were up to 0.8 eV too deep; formation energies were 0.5 eV off for Schottky and Frenkel pairs, nearly all in halides, and a like calculation of neutral oxygen vacancies was 0.8 eV off."}, "notes": ["Charges from +4 to −2 were calculated, in a supercell of 50 atoms whose images lie 10.3 Å apart. There, at one mean-value k-point, away from Γ, VASP relaxed 29 defect structures with PBEsol, and then, with r²SCAN+rVV10, the best at each charge that the defect held. A relaxation stops, often at its first step in the second functional, once it is predicted to gain under 4 meV more in the first or 8 meV in the second, and that gain is counted. One that runs out of steps may have up to 50 meV left. The size correction (after Kumagai and Oba) uses a static permittivity of 9.6 to 9.7 by axis.", "The remaining notes are on the crystal's structure and ground state.", "The gap in r²SCAN+rVV10 is typically 20 to 30% too narrow, by our tests.", "With spin–orbit coupling a gap in r²SCAN+rVV10 is usually too narrow, so it needn't be nearer the real one than the gap without."], "caution": "Some of these results are doubtful; see the notes after them.", "structure": {"cell": {"a": 4.602, "c": 32.477}, "sites": [["Mg", "2a", 0, 0, 0], ["Cd", "4e", 0, 0, 0.1997], ["Cd", "4e", 0, 0, 0.4009], ["Te", "2c", 0, 0.5, 0.25], ["Te", "4f", 0, 0.5, 0.0484], ["Te", "4f", 0, 0.5, 0.6494]], "relaxed_in": "r²SCAN+rVV10", "starting_structure": "a calculated one, made by putting other elements into a structure from the Materials Project or the Crystallography Open Database and relaxing it with the learned potential PET-OMat"}, "values": {"host_band_gap_eV": 1.86, "stable_charges": [2, 0, -1, -2], "further_charges_may_be_stable": true, "transition_levels": [{"charges": "+2/0", "above_valence_band_eV": 0.19, "below_conduction_band_eV": 1.67}, {"charges": "0/-1", "above_valence_band_eV": null, "below_conduction_band_eV": null}, {"charges": "-1/-2", "above_valence_band_eV": 0.74, "below_conduction_band_eV": 1.12, "kind": "hole localised at the defect"}], "formation_energy_with_fermi_level_at_valence_band_top_eV": {"+2": 1.8, "0": 2.18, "-1": 2.42, "-2": 3.16}, "formation_energy_with_fermi_level_in_mid_gap_eV": 1.3, "growth_for_these_energies": {"favours_the_defect": "most", "chemical_potentials_from_elements_at_0_K_eV": {"Mg": -1.97}, "in_equilibrium_with": ["solid MgTe from the Materials Project", "solid MgTe₂ from the Materials Project"]}, "opposite_growth": {"chemical_potentials_from_elements_at_0_K_eV": {"Mg": -1.02}, "in_equilibrium_with": ["elemental Cd", "solid CdTe from the Materials Project", "solid MgTe from the Materials Project"], "adds_to_formation_energy_eV": 0.95}, "unpaired_electrons": {"+2": 0, "0": 0, "-1": 1, "-2": 0}, "capture_of_a_carrier": {"charge_before": -1, "captures": "electron", "zero_phonon_line_eV": 1.12, "relaxation_energy_eV": 0.37, "mean_phonon_energy_meV": 15, "huang_rhys_factor": 24.7, "classical_barrier_to_nonradiative_capture_eV": 0.37, "emission_peak_if_radiative_eV": 0.74, "emission_width_at_300_K_eV": 0.33}}, "ground_state": {"method": "r²SCAN+rVV10", "program": "our DFT code", "energy_above_hull_meV_per_atom": 1, "magnetic_order": "none"}, "notes_on_the_results": {"notes": ["Aligned by the mean electrostatic potential, HSE06's valence-band top lies 0.23 eV below r²SCAN+rVV10's, and its conduction-band bottom 0.16 eV above r²SCAN+rVV10's, whose gap is 1.47 eV with the supercell's settings. These values leave out spin–orbit coupling, which narrows the ground state's gap by 0.25 eV. Unless it is said below, a deep level stays put while those edges move, so its depth changes by that edge's shift.", "The level (+2/0) takes more than one electron at once, and there the charge +1 lies at most 0.19 eV higher (which is what a free hole adds to the charge of 0), so the size of any negative U isn't known. The level (0/−1) isn't settled, since if the localised hole comes out too deep, it comes out too near the valence band. The crossing (0/−2) doesn't depend on that, and lies 0.49 eV above the valence-band top. At the level (−1/−2) the hole is localised on a single Te (one with 2 Cd and 1 Mg neighbours). Its energy is taken from the orbital that it empties, in the distorted cell with that orbital filled, since r²SCAN would spread it out, and moves with the valence-band top from r²SCAN to HSE06.", "At a charge of −2, its 4 nearest Te (at first 2.79 Å away) move about 0.25 Å inwards. At a charge of 0, its 4 nearest Te (at first 2.79 Å away) move by 0.3 to 0.6 Å inwards, and two Te have formed a bond of 2.86 Å. At a charge of +2, one Te atom nearby moves 3.4 Å, into the empty site, and then has 3 Te at 2.97 Å. At a charge of −1 the defect has the localised hole. 65% of its orbital is on one Te. The Te's bond to Mg, of 2.76 Å, lengthens by 0.07 Å, and its 2 bonds to Cd, of 2.78 Å, lengthen by 0.08 Å. The Te moves 0.48 Å relative to those neighbours.", "These energies put the crystal 1 meV per atom above its competing phases of other formulas, which is within the functional's error, so it is taken as level with them, which narrows the chemical potentials' range or fixes them.", "At a charge of −1 the defect can capture an electron from the conduction-band bottom, which frees 1.12 eV. The atoms then move, by 7.5 amu^½ Å in mass-weighted distance, and give 0.37 eV to phonons, so the emission peaks at 0.74 eV. Of that relaxation, 0.07 eV is the correction for the cell's size, mostly for the ions' polarisation beyond it. The motion and its forces are only those within the cell. By the forces that set off that motion, the phonons' mean energy is 15 meV, and so the Huang–Rhys factor is 25. That makes the band 0.18 eV wide at half its height in the cold, and 0.33 eV at 300 K. The two states' parabolas cross 0.37 eV up, which is the classical barrier to capture without light. Any error in HSE06's gap passes into these energies. Stiff modes rule the phonons' mean energy, so the Huang–Rhys factor is a lower bound. In our tests in GaN, this method's emission peaks were 0.15 to 0.9 eV too low.", "At a charge of 0 or above, the vacancy's holes can bond the anions around it in many ways. So further starting structures brought those anions together, or moved one towards the empty site. The most promising new structures, if any, were also relaxed in r²SCAN+rVV10, and count where it finds them clearly lower. A still lower one isn't ruled out. That near the valence-band top, and at so high a charge, (+2/0) may not lie in the gap at all, given the error of the correction for the cell's size.", "These numbers aren't settled, and are only for information. Counted from the valence-band top, the runs put the level (0/−1) at 0.23 eV.", "With the Fermi level less than 0.28 eV below the conduction-band bottom its energy is below zero, so it would form until it had pushed the Fermi level back.", "The level (+2/0) lies inside r²SCAN's own valence band, and would leave the gap if it moved with that edge to HSE06's. The charge −1 is stable by only 0.26 eV, which is within this method's error, so it may not be stable at all. At a charge of +2 it has in effect become Te on Mg's site beside a vacancy of Te. No barrier to that change was calculated, so a plain vacancy may persist, with other levels. Only the nearest neighbours are listed, so longer bonds may be left out."]}, "run_times": {"this_property": ["Our DFT code, r²SCAN single point, 2 runs (10 atoms): 7 s (25 k-points) and 15 s (128 k-points) on 4 vCPUs (Intel Xeon Platinum 8488C).", "Our DFT code, r²SCAN single point with band energies, 3 runs (10 atoms): from 10 s (25 k-points, bands at 3 k-points) to 24 s (25 k-points, bands at 49 k-points) on 4 vCPUs, summing to 45 s.", "Our DFT code, HSE06 single point (10 atoms, 25 k-points): 37 s on 16 vCPUs (AMD EPYC).", "Our DFT code, r²SCAN DFPT Γ-point phonons, permittivity and Born charges with their ground state (10 atoms, 49 k-points, 200-point k-mesh for the density and further k-points of its own for the field's response): 3.2 min on 4 vCPUs (AMD EPYC 9R45).", "pydefect, finite-size charge corrections, 34 runs: 2 to 6 s each on 4 vCPUs, summing to 1.7 min.", "Its runs, timed or not, include those on the perfect crystal, and any on an element, but not those behind its hull of competing phases."]}}